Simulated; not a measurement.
{"formula": "La2PdPtO6", "space_group": "C2/m", "property": "band gap", "method": {"name": "HSE06, without phonons or spin–orbit coupling, but for the values that name the coupling", "program": "dft", "known_error": "We have no test on such crystals, and in our tests on nine compounds of Pd, Pt or Ir without moments, none an oxide, fluoride or chloride, HSE06 missed the measured gap by 0.3 eV on average, either way."}, "notes": ["The change that spin–orbit coupling makes to the gap is from HSE06 made self-consistent with it."], "structure": {"cell": {"a": 10.638, "b": 5.369, "c": 5.138, "beta": 112.42}, "sites": [["La", "4i", 0.2344, 0, 0.7194], ["Pd", "2a", 0, 0, 0], ["Pt", "2d", 0, 0.5, 0.5], ["O", "4i", 0.3048, 0, 0.2145], ["O", "8j", 0.0805, 0.2487, 0.3144]], "relaxed_in": "r²SCAN", "starting_structure": "a calculated one from the Alexandria database"}, "values": {"band_gap_eV": 2.33, "gap_type": "direct", "valence_top_at": "Γ", "conduction_bottom_at": "Γ", "least_direct_gap_eV": 2.33, "band_gap_with_spin_orbit_eV": 2.36, "least_direct_gap_with_spin_orbit_eV": 2.36}, "ground_state": {"method": "r²SCAN", "program": "dft", "energy_above_hull_meV_per_atom": 58, "band_gap_eV": 0.97, "band_gap_with_spin_orbit_eV": 1.0, "magnetic_order": "none"}, "run_times": {"this_property": ["HSE06 single point with band energies (10 atoms, 135 k-points, bands at 3 k-points): 33 s on 16 vCPUs (AMD EPYC).", "HSE06 single point (10 atoms, 30 k-points): 8 s on 16 vCPUs (AMD EPYC).", "HSE06+SOC single point (10 atoms, 30 k-points): 44 s on 16 vCPUs (AMD EPYC).", "Together these used 23 vCPU-minutes."]}}